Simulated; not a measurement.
{"formula": "MgTiRhGa", "space_group": "F-43m", "property": "relaxed structure and formation energy", "method": {"name": "r²SCAN", "program": "our DFT code", "known_error": "On alloys and other crystals with few anions or none in our tests, it missed measured formation enthalpies by 0.05 eV per atom and volumes by 1.5% on average. Its competing phases and elements may have used any of our builds. Put on one zero, their energies agreed within 0.13 meV per atom in nine of ten, but about one magnetic run in fifty ended in another state."}, "notes": ["A learned potential took the relaxation's first steps, and DFT finished it. No distortion of lower symmetry was looked for, except any that an order of spins or orbitals brings, so the crystal may be unstable against one.", "The hull is built from a list of measured and predicted phases of these elements, in the same method. Most of those were relaxed by a learned potential and then loosely by DFT, which in a few left the potential's cell as it was.", "In our tests the cohesive energies of 22 transition metals missed by 0.4 eV per atom on average, and a compound carries its elements' errors in proportion.", "Our list of phases has no other structure of this formula, so none was compared.", "In an intermetallic compound, boride, carbide or silicide of a transition metal, the gap in r²SCAN can be too wide as well as too narrow."], "structure": {"cell": {"a": 6.202}, "sites": [["Mg", "4a", 0, 0, 0], ["Ti", "4c", 0.25, 0.25, 0.25], ["Rh", "4b", 0.5, 0.5, 0.5], ["Ga", "4d", 0.75, 0.75, 0.75]], "relaxed_in": "r²SCAN", "before_relaxation": {"source": "a calculated one from the Open Quantum Materials Database", "space_group": "F-43m", "cell": {"a": 6.238}, "sites": [["Mg", "4a", 0, 0, 0], ["Ti", "4c", 0.25, 0.25, 0.25], ["Rh", "4b", 0.5, 0.5, 0.5], ["Ga", "4d", 0.75, 0.75, 0.75]]}}, "values": {"formation_energy_eV_per_atom": -0.564, "energy_above_hull_meV_per_atom": 65, "cohesive_energy_eV_per_atom": 4.23, "band_gap_eV": 0.9, "gap_is_direct": false, "least_direct_gap_eV": 1.47, "density_g_per_cm3": 6.82, "volume_Å3_per_atom": 14.91, "magnetic_order": "none", "dimensions_of_bonding": 3, "is_polar": false, "nearest_neighbours_Å": {"Mg–Ga": 2.69, "Mg–Ti": 2.69, "Ti–Rh": 2.69}, "neighbours": {"Mg": "4 Ti at 2.69 Å, 4 Ga at 2.69 Å and 6 Rh at 3.10 Å", "Ti": "4 Mg at 2.69 Å, 4 Rh at 2.69 Å and 6 Ga at 3.10 Å", "Rh": "4 Ti at 2.69 Å, 4 Ga at 2.69 Å and 6 Mg at 3.10 Å", "Ga": "4 Mg at 2.69 Å, 4 Rh at 2.69 Å and 6 Ti at 3.10 Å"}, "lowest_mixture_of_other_formulas": [{"formula": "TiGa", "space_group": "P4/mmm", "share_of_atoms": 0.312, "formation_energy_eV_per_atom": -0.527, "structure_is_from": "the Materials Project"}, {"formula": "Mg3RhGa", "space_group": "Cmcm", "share_of_atoms": 0.312, "formation_energy_eV_per_atom": -0.434, "structure_is_by_analogy": true}, {"formula": "MgTiRh2", "space_group": "P4/mmm", "share_of_atoms": 0.25, "formation_energy_eV_per_atom": -0.838, "structure_is_from": "OQMD"}, {"formula": "Rh2TiGa", "space_group": "I4/mmm", "share_of_atoms": 0.125, "formation_energy_eV_per_atom": -0.951, "structure_is_from": "OQMD"}], "energy_above_that_mixture_meV_per_atom": 65}, "repeats": [{"of": "relaxation and ground state", "report": ["VASP relaxed MgTiRhGa again in r²SCAN, from our DFT code's structure but with its own starting spins, with VASP's own PAW files and energies of the elements. Our DFT code's values are in brackets.", "It has space group F-43m, with a = 6.202 Å (6.202 Å). The forces and stress were already within the tolerances, so nothing moved.", "Formation energy: −0.569 eV per atom (−0.564).", "Volume: 14.91 Å³ per atom (14.91).", "Gap: 0.90 eV (0.90)."], "run_times": {"this_calculation": ["The learned potential PET-OMat, finite-difference Hessian to precondition DFT's relaxation (4 atoms): 11 s on 4 vCPUs (AMD EPYC)."]}}], "notes_on_the_results": {"notes": ["The formation energy is relative to hcp Mg, ω-Ti (lower in r²SCAN than its usual form), fcc Rh and α-Ga.", "No moments survive from a start with parallel spins.", "The band gap is indirect, from L to X. The least direct gap lies at L."]}, "run_times": {"relaxation_and_ground_state": ["The learned potential PET-MAD, first guess at the structure, which DFT may not use (4 atoms): 9 s on 4 vCPUs (AMD EPYC).", "Our DFT code, r²SCAN single point, 3 runs (4 atoms): from 7 s (5×5×5 k-mesh, spin-polarised) to 8 s (9×9×9 k-mesh) on 4 vCPUs (AMD EPYC), summing to 22 s.", "Our DFT code, r²SCAN relaxation (4 atoms, 7×7×7 k-mesh, 4 steps): 8 s on 4 vCPUs (AMD EPYC).", "Our DFT code, r²SCAN single point with band energies, 2 runs (4 atoms, 7×7×7 k-mesh): 6 s (bands at 6 k-points) and 9 s (bands at 74 k-points) on 4 vCPUs (AMD EPYC).", "Together these used 3.6 vCPU-minutes."]}}